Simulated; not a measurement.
{"series": "Co(CH3N(CH2)CH2CH2N(CH3)CH3)* → Co* + CH3N(CH2)CH2CH2N(CH3)CH3* on CoAl(110)", "what_changes": "the layer that covers the face", "about": "These values are gathered from the members' own records, and the series may have further members that aren't given here. A pair of members is compared in the methods that have both. The methods disagree on it if two put it in opposite orders, each by more than any stated margin, and it's otherwise too close to tell if one is within that margin. Signs are counted likewise. A percentage is null where the mean size is within the margin. Agreement between methods doesn't show that they're right.", "quantities": [{"quantity": "the top above the reactants, in eV", "methods_and_checks": ["Plane-wave PAW DFT. rev-vdW-DF2 made the structures and vibrations, from starts that learned potentials proposed, and r²SCAN+rVV10, optB88-vdW and RPBE are single points on those structures. optB88-vdW is close kin to rev-vdW-DF2, so their agreement shows little. RPBE has no dispersion, so it binds large fragments too weakly, to the slab and to each other. A star marks what is adsorbed. Energies are electronic, with no zero-point energy unless they say so. PET-MAD ran with D3 dispersion. A covered cell keeps its whole layer, and no barrier to getting through that is counted. Against 15 barriers of small molecules on Ru, Rh, Ir and NiAl, derived from measurements (three are those of functionals that match molecular beams, one of them RPBE), the mean absolute error was 0.41 eV (46% of the mean size) in rev-vdW-DF2, 0.50 (55%) in r²SCAN+rVV10, 0.35 (39%) in optB88-vdW and 0.16 (18%) in RPBE. On average rev-vdW-DF2 put the 7 from the gas 0.56 eV (77%) too low, the 5 splittings on the surface 0.29 eV (31%) too low and the 3 recombinations 0.28 eV (22%) too high. In rev-vdW-DF2, 29 differences between them of over 0.2 eV (0.87 on average) were 58% off, and 86% had the right sign. So rev-vdW-DF2 missed our pass mark (0.2 eV and 25%, with differences under 50% off and 85% right in sign). RPBE met it. Trends between faces are barely tested. No measured case had a halogen, a precursor or a large ligand, or was on Mo or a silicide. That check is of clean faces. Among spectators only two values were checked, water's binding among O on Ru and CO's barrier to burning among O on Rh (with 0.44 of a layer, against the measured 0.5), and the mean absolute error was 0.18 eV (20% of the mean size) in rev-vdW-DF2, 0.33 (37%) in r²SCAN+rVV10, 0.18 (21%) in optB88-vdW and 0.27 (30%) in RPBE. These are too few for a pass."], "members": [{"member": "none", "note": "The saddle's mode hardly changes the reacting Co–N distance, so it's mainly another motion, such as a turn, a slide or an approach to the slab.", "rev-vdW-DF2": 1.47, "r²SCAN+rVV10": 1.78, "optB88-vdW": 1.42, "RPBE": 1.3}, {"member": "I*, 2 in the cell, or 2.2 a nm²", "note": "On the lowest proposed path DFT couldn't converge this step's saddle, so the barrier is only an estimate, which may be too high or too low. Its own record lists doubts.", "rev-vdW-DF2": 1.57, "optB88-vdW": 1.61, "RPBE": 1.46}]}]}